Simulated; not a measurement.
{"formula": "LiAgMoCl6", "space_group": "P-31c", "property": "magnetic ground state among collinear orders", "method": {"name": "r²SCAN+U (U = 2.7 eV on Mo)", "program": "dft", "known_error": "On oxides and halides with a U in our tests, it told rightly whether a magnet has a net moment or is an antiferromagnet in 158 of 184, missed measured ordered moments by 0.3 μB on average, and gave an order to 10 of 11 that really have none. Its competing phases and elements may have used any of our builds. Put on one zero, their energies agreed within 0.13 meV per atom in nine of ten, but about one magnetic run in fifty ended in another state."}, "notes": ["The moments are spins alone, and a site's is that within a sphere whose radius is about 0.4 of its atom's shortest bond. That holds only a third to three quarters of a 4d or 5d ion's spin.", "The gap in r²SCAN+U may be too narrow, but a U on Mo or W can also open a gap in a crystal that is really a metal."], "caution": "Some of these results are doubtful; see the notes after them.", "values": {"magnetic_order": "ferromagnetic", "kind_of_order_is_decided_in_this_method": false, "net_moment_μB_per_formula_unit": 2.0, "magnetisation_T": 0.11, "site_moments_μB": {"Mo": 1.47}, "list_of_orders": [{"order": "spins opposed in 2/3 of the Mo–Mo pairs at 6.35 Å and 1/3 at 6.94 Å", "energy_meV_per_magnetic_atom": -0.1}, {"order": "parallel spins", "energy_meV_per_magnetic_atom": 0}, {"order": "spins opposed in 2/3 of the Mo–Mo pairs at 6.35 Å and half at 6.94 Å", "energy_meV_per_magnetic_atom": 0.2}, {"order": "spins opposed in 2/3 of the Mo–Mo pairs at 6.35 Å and 2/3 at 6.94 Å", "energy_meV_per_magnetic_atom": 0.6}]}, "structure": {"cell": {"a": 6.348, "c": 11.783}, "sites": [["Li", "2c", "1/3", "2/3", 0.25], ["Ag", "2b", 0, 0, 0], ["Mo", "2d", "2/3", "1/3", 0.25], ["Cl", "12i", 0.017, 0.3628, 0.6329]], "relaxed_in": "r²SCAN+U (U = 2.7 eV on Mo)", "starting_structure": "a calculated one from the Alexandria database"}, "ground_state": {"method": "r²SCAN+U", "program": "dft", "energy_above_hull_meV_per_atom": 21}, "notes_on_the_results": {"notes": ["By their coarse meshes of k-points, the list's energies can be several meV off.", "The magnetic order is undecided, since the lowest states are too close to rank with confidence. One of them has opposed spins and no net moment, and the values are for another.", "No state is clearly lower than this one, of those found from seven collinear starts. The list's distances and energies, per Mo, are from rougher runs with fewer k-points, on the structure relaxed from parallel spins. With the full k-points, and relaxed only where that promised a gain, the best other state lies 0.1 meV per Mo lower. That is so slight that parallel spins are shown by convention. The gap depends on the order: in r²SCAN+U and on the same k-points, another state, with opposed spins and no net moment, has a gap that is 0.22 eV wider. The list leaves out further states, from +1.3 up.", "The electrons with a U may settle in several states, and this is the lowest that a search found in this cell."]}}